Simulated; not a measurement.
{"formula": "Au", "space_group": "Fm-3m", "property": "sound speeds, the Debye temperature, and rough estimates of the thermal conductivity", "method": {"name": "Christoffel's equation for sound, starting from the crystal as relaxed in r²SCAN+rVV10", "program": "dft", "run_in": "r²SCAN+rVV10", "by_quantity": ["Debye temperature, longitudinal speed of sound, transverse speed of sound: r²SCAN+rVV10, from the elastic constants"], "in_general": "The elastic constants, from strained cells in the ground state's own method, give the speeds and the Debye temperature. Cahill's model gives the conductivity of a glass, and Slack's formula a rough one for the crystal, with no scattering calculated and the anharmonicity guessed from Poisson's ratio. In our test on 51 measured crystals, with r²SCAN's elastic constants, Slack's was typically off by a factor of 2.6, either way. The ground state's own program gives the stresses. Our own scripts fit the elastic constants to them, and apply the published formulas."}, "structure": {"cell": {"a": 4.1}, "sites": [["Au", "4a", 0, 0, 0]], "relaxed_in": "r²SCAN+rVV10", "starting_structure": "a measured one from the Crystallography Open Database"}, "values": {"longitudinal_sound_speed_of_a_polycrystal_in_km/s": 3.22, "shear_sound_speed_of_a_polycrystal_in_km/s": 1.07, "Debye_mean_of_the_sound_speeds_in_km/s": 1.21, "highest_sound_speed_in_any_direction_in_km/s": 3.32, "lowest_sound_speed_in_any_direction_in_km/s": 0.81, "acoustic_impedance_of_a_polycrystal_in_MRayl": 61.1, "Debye_temperature_from_the_elastic_constants_in_K": 139, "least_lattice_thermal_conductivity_at_300_K_by_Cahill's_model_in_W/(m_K)": 0.43, "lattice_thermal_conductivity_at_300_K_by_Slack's_formula_in_W/(m_K)": null}, "notes_on_the_results": {"notes": ["Sound, from the elastic constants by the DFT code's r²SCAN+rVV10: in a polycrystal 3.22 km/s lengthwise and 1.07 in shear, from a bulk modulus of 168 GPa, a shear modulus of 21.7 GPa and a density of 18.99 g/cm³. Its acoustic impedance is 61.1 MRayl.", "The three waves' speeds in km/s are 3.11, 1.29 and 1.29 along a. Over all directions they range from 0.81 to 3.32.", "Debye temperature: 139 K, from a mean speed of 1.21 km/s, which is over the single crystal's directions and weights the slowest waves most.", "Cahill's model gives 0.43 W/(m K) at 300 K for the conductivity that its lattice would have as a glass, which is roughly the least that it could have.", "In r²SCAN+rVV10 it is a metal, whose electrons carry and scatter heat, so Slack's estimate is left out."]}, "run_times": {"this_calculation": ["r²SCAN+rVV10 relaxation in a fixed cell for the elastic constants, 2 runs (1 atom, 28×28×28 k-mesh, 1 step): 13 to 14 s each on 16 vCPUs (AMD EPYC)."]}}